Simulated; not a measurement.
{"formula": "PrPd2Si", "space_group": "Pnma", "property": "orbital make-up of the electronic states", "method": {"name": "r²SCAN, with Löwdin's projections of the states", "program": "our DFT code", "known_error": "In our tests on 61 crystals, our DFT code and VASP agreed within 0.05 eV on a centre and 1 point on a share nine times in ten, but another choice of orbitals often changes a share by 10 to 60% of itself, and typically moves a centre by 0.1 eV, or by 0.3 for an early metal's d and 0.7 for a metal's p."}, "notes": ["Our DFT code projects the states on free atoms' orbitals, made orthogonal by Löwdin's method, and our own script averages over energy, so counts and shares are approximate.", "A shell's centre is the mean energy of the middle 80% of its filled states, over all its element's atoms, and its marks are the means around their 10% and 90% points. Its count includes its share of the bonds, so a formally empty shell has one too.", "Energies are from the Fermi level, and states are counted down to −12 eV, or −17 for Pr 5d and Si 3p. A shell may have gaps between its marks, so its centre is a mean and needn't be a level. Weight in a distant band can pull a mark far out, and the centre too.", "Densities of states are of both spins, and are converged to about 5%, except beside narrow peaks and in dips. Those at the Fermi level are averaged over about 0.1 eV, so beside a steep edge they take in its tail.", "The rest of the states lies in shells that aren't named, such as most elements' outer s, or in no orbital, as between the atoms. Most metals' empty p shells aren't projected on, so their neighbours' counts and shares take in part of that weight.", "The d shell of Pr is wide enough to take in part of the neighbours' states, so its weight in the filled states and at the Fermi level can be too high.", "The remaining notes are on the crystal's structure and ground state.", "Pr is calculated as trivalent, with its 4f electrons held in the core, so their moment and levels are left out. Its PAW file is pslibrary's, regenerated with an added f projector that was set by agreement with VASP."], "values": {"filled_shells": {"Pr 5d": {"electrons_per_atom": 2.1, "centre_eV": -2.85, "lower_mark_eV": -6.4, "upper_mark_eV": -0.5}, "Pd 4d": {"electrons_per_atom": 9.3, "centre_eV": -3.59, "lower_mark_eV": -5.1, "upper_mark_eV": -2.2}, "Si 3p": {"electrons_per_atom": 2.9, "centre_eV": -3.33, "lower_mark_eV": -5.6, "upper_mark_eV": -0.7}}, "states_at_the_fermi_level_per_eV_per_atom": 0.41, "mean_states_per_eV_per_atom_in_ranges_from_the_fermi_level": {"−1.5 to 0 eV": 0.44, "−0.3 to 0 eV": 0.34, "0 to 0.3 eV": 0.46, "0 to 1.5 eV": 0.48}, "shares_at_the_fermi_level_percent": {"Pr 5d": 36, "Si 3p": 25, "Pd 4d": 23, "the rest": 16}, "states_at_the_fermi_level_per_eV_per_atom_of_its_element": {"Pr 5d": 0.58, "Pd 4d": 0.19, "Si 3p": 0.42}}, "structure": {"cell": {"a": 7.606, "b": 6.905, "c": 5.72}, "sites": [["Pr", "4c", 0.0312, 0.25, 0.1461], ["Pd", "8d", 0.1728, 0.0527, 0.5925], ["Si", "4c", 0.3736, 0.25, 0.8506]], "relaxed_in": "r²SCAN", "starting_structure": "a calculated one from the Materials Project"}, "ground_state": {"method": "r²SCAN", "program": "our DFT code", "energy_above_hull_meV_per_atom": 3, "magnetic_order_without_4f_moments": "none"}, "notes_on_the_results": {"notes": ["Within 1.5 eV of the Fermi level the density of states, per eV and atom and averaged over about 0.1 eV, is highest (0.62) at −0.80 eV. Within 1.5 eV of the Fermi level it is lowest (0.29) at −0.40 eV."]}, "run_times": {"this_property": ["Our DFT code, r²SCAN single point with density of states (16 atoms, 150 k-points, 1,080-point k-mesh for the density of states): 66 s on 16 vCPUs (AMD EPYC)."]}}